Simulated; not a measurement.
{"material": "amorphous H₄₀Si₃₇B₁₈C₅ at 1.777 g/cm³", "nominal_atomic_percent": {"B": 18.0, "C": 5.0, "H": 40.0, "Si": 37.0}, "how_its_cells_were_made": "Learned potentials (NEPs) cooled 6 melts of about 139 atoms (starting temperature 2300 to 2600 K) at 5.1 to 5.7 K/ps, at the stated density. Of several coolings of each, the amorphous one of lowest energy was annealed by the learned potential PET-MAD. The amorphous ones were 6 from NEP89. VASP, in r²SCAN+rVV10 without spin, then relaxed each glass's atoms at 0 K. Springs hindered gas molecules from forming while it was hot. The density is an input. So fast a quench leaves far more dangling bonds than a real film has, and the composition may really crystallise or unmix.", "caution": "Some of these results are doubtful; see the notes after them.", "remarks": ["Some of these results are doubtful; see the notes after them."], "cell": "Number 4 of 6. One cell's values scatter about the glass's.", "atoms_in_the_cell": {"B": 25, "C": 7, "H": 55, "Si": 51}, "structure": {"method": "A learned potential's quench, last relaxed in r²SCAN+rVV10 by our DFT code.", "cubic_cell_side_angstrom": 11.985, "positions_angstrom": {"B": [[4.43, 5.34, 5.63], [6.81, 8.35, 7.87], [6.02, 9.5, 9.05], [5.23, 3.29, 7.49], [3.8, 4.3, 8.25], [2.78, 2.41, 6.23], [7.15, 11.61, 7.59], [5.37, 9.27, 7.43], [6.98, 11.02, 9.22], [2.26, 3.3, 7.71], [1.94, 3.88, 6.09], [5.35, 3.89, 5.83], [6.13, 10.63, 6.45], [4.53, 2.4, 6.12], [5.61, 10.99, 8.11], [6.59, 8.95, 6.22], [3.58, 3.75, 5.15], [8.54, 10.94, 8.37], [1.19, 3.96, 2.31], [3.75, 2.49, 7.66], [3.7, 5.93, 7.1], [8.53, 2.4, 3.92], [5.17, 5.0, 7.2], [2.67, 5.38, 5.74], [2.28, 5.0, 7.4]], "C": [[4.22, 1.71, 2.73], [6.77, 5.27, 2.57], [8.72, 4.96, 7.46], [0.18, 3.08, 10.92], [1.22, 4.18, 10.91], [7.72, 3.93, 10.49], [5.54, 6.56, 11.15]], "H": [[8.72, 5.62, 8.33], [8.68, 4.45, 10.5], [11.17, 3.47, 10.72], [8.2, 4.03, 7.7], [5.68, 11.2, 5.5], [4.25, 2.54, 2.01], [4.19, 6.4, 2.88], [5.33, 5.57, 11.53], [3.56, 1.5, 8.39], [5.0, 1.85, 3.47], [3.0, 6.44, 0.15], [0.7, 1.36, 1.77], [9.74, 4.74, 7.17], [10.53, 2.88, 8.61], [6.97, 11.68, 10.21], [9.6, 2.2, 11.59], [2.21, 1.44, 5.86], [2.22, 3.8, 11.13], [4.85, 2.92, 10.79], [6.88, 7.19, 8.11], [6.34, 3.82, 5.2], [10.47, 6.17, 10.66], [5.41, 9.07, 9.97], [0.75, 3.74, 5.59], [8.72, 6.21, 0.33], [4.88, 6.77, 10.3], [6.09, 5.59, 1.78], [8.4, 1.93, 5.07], [2.01, 3.88, 1.45], [1.3, 5.49, 8.01], [3.48, 3.62, 3.98], [5.0, 1.39, 5.7], [0.98, 4.94, 11.66], [7.86, 2.95, 10.04], [1.44, 3.57, 3.41], [10.55, 4.51, 0.89], [0.15, 2.58, 11.89], [7.47, 2.74, 3.47], [4.4, 0.77, 2.21], [3.25, 1.69, 3.21], [6.22, 4.76, 3.35], [7.0, 4.5, 9.9], [6.43, 1.42, 1.75], [5.37, 7.3, 11.93], [6.58, 6.61, 10.82], [1.41, 2.9, 8.43], [1.26, 4.67, 9.94], [8.19, 5.45, 6.64], [3.86, 4.49, 9.42], [4.97, 6.09, 4.89], [7.37, 3.82, 11.51], [6.16, 2.88, 8.11], [7.49, 4.58, 2.13], [0.4, 2.31, 10.17], [6.09, 5.59, 7.63]], "Si": [[0.19, 0.11, 8.26], [0.29, 6.94, 8.01], [8.99, 10.8, 3.22], [11.83, 10.35, 0.79], [4.38, 7.81, 3.33], [6.85, 10.08, 2.84], [9.79, 11.25, 5.34], [2.5, 10.86, 3.03], [4.3, 0.21, 9.05], [3.01, 0.38, 11.76], [0.89, 6.1, 2.55], [10.31, 8.72, 8.71], [11.03, 9.56, 2.87], [1.41, 0.11, 1.41], [9.68, 6.21, 4.39], [8.07, 9.17, 9.37], [0.94, 10.45, 6.71], [8.28, 9.31, 11.8], [2.05, 7.28, 0.94], [8.88, 7.42, 1.19], [6.75, 0.79, 0.45], [9.49, 1.05, 2.75], [9.92, 3.9, 4.02], [3.27, 9.08, 1.77], [8.73, 0.62, 6.92], [6.33, 10.45, 0.59], [4.01, 10.17, 11.83], [10.81, 7.24, 2.58], [9.94, 11.02, 11.59], [11.27, 4.06, 2.12], [1.85, 8.69, 8.04], [11.34, 2.7, 5.43], [10.79, 9.33, 6.39], [11.32, 7.11, 5.82], [11.42, 7.17, 10.1], [2.31, 9.54, 10.16], [11.38, 0.72, 4.18], [10.36, 10.98, 9.28], [0.57, 10.69, 4.31], [9.11, 1.05, 0.41], [8.31, 9.63, 6.86], [7.7, 6.8, 3.19], [2.95, 8.46, 5.01], [1.44, 6.71, 4.76], [2.97, 10.83, 5.31], [2.06, 11.79, 9.69], [0.71, 8.54, 11.53], [3.81, 7.97, 7.11], [10.72, 1.87, 7.54], [6.4, 8.36, 4.3], [4.95, 1.45, 11.01]]}}, "density": {"method": "It's an input.", "g_per_cm3": 1.78}, "pressure": {"method": "The static pressure at that density, in r²SCAN+rVV10 by our DFT code.", "known_error": "It was within 1.5 GPa of VASP's in 19 films. It depends on the quench, and isn't a prediction of a deposited film's stress.", "gpa": 1.1}, "thermal_conductivity": {"method": "Calculated by the harmonic theory of Allen and Feldman, in r²SCAN+rVV10 without spin, by our plane-wave PAW DFT code. That relaxed the cell's atoms again at its volume, to 0.003 eV/Å, and found its force constants by perturbation theory, at 500 eV and the k-point (¼, ¼, ¼). They were interpolated to 4×4×4 wavevectors. The long-ranged forces of the Born charges are left out in this cell, where the filled and empty levels at that k-point, which may be a defect's, lie within 0.5 eV, and the levels there are smeared by 0.05 eV. A mode's diffusivity sums its couplings to the others by the heat flux, and we gave that sum's delta function a Gaussian's standard deviation of 1.2 meV, which is four spacings of the lower half of the modes. The modes have Bose–Einstein statistics, and the structure is frozen at every temperature. Anharmonicity, the long free paths of sound waves, any electrons' heat and a film's interfaces are left out.", "known_error": "It failed its check, and can read far too low. For 17 films of silicon nitride, silicon and carbon at room temperature, it gave a median 0.7 of the measured value, and 0.4 to 1.0 for eight in ten. It told them apart no better than one constant does. Hydrogenated silicon came out at a third of the measured value, and a bulk diamond-like carbon at under a tenth. Three carbon films read 0.8 to 1.5 at room temperature, and 0.4 to 0.9 at 100 K.", "at_300_k_w_per_m_k": 0.406, "along_x_y_and_z_at_300_k_w_per_m_k": [0.426, 0.332, 0.459], "by_temperature_w_per_m_k": {"100 K": 0.265, "150 K": 0.33, "200 K": 0.368, "250 K": 0.391, "300 K": 0.406, "400 K": 0.423, "500 K": 0.433, "600 K": 0.438}}, "notes_on_the_results": {"caution": ["Some or all of this glass's cells have partly unmixed, into domains about as wide as a cell. So the values can depend on the cell's size, and needn't be a uniform glass's."], "remarks": ["The cells together hold free molecules, which a real film might lose: 5 C2H6, 18 CH4."]}, "run_times": ["r²SCAN+rVV10 relaxation, perturbation theory and Allen–Feldman sums in our DFT code (138 atoms): 1,922 s on 16 vCPUs (AMD EPYC)."]}